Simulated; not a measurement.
{"formula": "Ba3Cu2Ga9", "space_group": "Immm", "property": "electric field gradients and quadrupole couplings", "method": {"name": "r²SCAN", "program": "dft", "known_error": "In our tests on 74 crystals, 83 quadrupole couplings of various elements lay typically 10% from the measured ones, and within 25% four times in five, though small ones can be far off."}, "notes": ["The gradients are for atoms at rest. Vzz is the tensor's principal value of largest size. A coupling is the size of eQVzz/h, for the isotope's tabulated quadrupole moment Q (Stone, IAEA, INDC(NDS)-0833, 2021). A site's number counts its element's sites in the structure's order."], "caution": "Some of these results are doubtful; see the notes after them.", "structure": {"cell": {"a": 4.295, "b": 11.695, "c": 12.428}, "sites": [["Ba", "2a", 0, 0, 0], ["Ba", "4i", 0, 0, 0.292], ["Cu", "4h", 0, 0.2045, 0.5], ["Ga", "2d", 0.5, 0, 0.5], ["Ga", "8l", 0, 0.299, 0.113], ["Ga", "8l", 0, 0.3179, 0.3287]], "relaxed_in": "r²SCAN", "starting_structure": "a guess, made by putting other elements into a known structure and scaling its cell"}, "values": {"sites": {"Ba1": {"Vzz_1e21_V_per_m2": 9.39, "asymmetry": 0.88, "isotope": "137Ba", "quadrupole_coupling_size_MHz": 53.6, "highest_NQR_line_MHz": 30.0}, "Ba2": {"Vzz_1e21_V_per_m2": 9.46, "asymmetry": 0.31, "isotope": "137Ba", "quadrupole_coupling_size_MHz": 54.0, "highest_NQR_line_MHz": 27.4}, "Cu": {"Vzz_1e21_V_per_m2": 1.23, "asymmetry": 0.76, "Vzz_axis": "along b", "isotope": "63Cu", "quadrupole_coupling_size_MHz": 6.52, "highest_NQR_line_MHz": 3.56}, "Ga1": {"Vzz_1e21_V_per_m2": -7.57, "asymmetry": 0.21, "isotope": "69Ga", "quadrupole_coupling_size_MHz": 31.3, "highest_NQR_line_MHz": 15.8}, "Ga2": {"Vzz_1e21_V_per_m2": -4.8, "asymmetry": 0.31, "isotope": "69Ga", "quadrupole_coupling_size_MHz": 19.8, "highest_NQR_line_MHz": 10.1}, "Ga3": {"Vzz_1e21_V_per_m2": -5.6, "asymmetry": 0.61, "isotope": "69Ga", "quadrupole_coupling_size_MHz": 23.1, "highest_NQR_line_MHz": 12.3}}}, "ground_state": {"method": "r²SCAN", "program": "dft", "energy_above_hull_meV_per_atom": 106, "magnetic_order": "none"}, "notes_on_the_results": {"notes": ["By Löwdin's projections, Cu's d orbitals hold 9.71 electrons, and dxy + dx²−y² − (dxz + dyz)/2 − dz² is −0.08, with z along the axis of Vzz. These counts move charge from anions to cations, so they compare only between sites with like neighbours, and to about 0.03 electron. A positive imbalance makes Vzz more positive, but uneven p orbitals, which aren't counted, often outweigh it.", "At Ba1, Ba2, Ga1, Ga2 and Ga3, a coarser mesh of k-points may change the gradient by up to a quarter, or by 0.04 × 10²¹ V/m² where it is small.", "Where the asymmetry is near 1, Vzz's sign and axis say little.", "The remaining notes are on the crystal's structure and ground state.", "The crystal's relaxation moved far from the starting structure."]}, "run_times": {"this_property": ["r²SCAN single point with electric field gradients, 2 runs (14 atoms): 16 s (288 k-points) and 22 s (640 k-points) on 16 vCPUs (AMD EPYC).", "r²SCAN single point (14 atoms, 288 k-points): 19 s on 16 vCPUs (AMD EPYC).", "Together these used 15 vCPU-minutes."]}}